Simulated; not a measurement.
{"formula": "C18H18ClFeN", "space_group": "P-1", "property": "Bader charges", "method": {"name": "r²SCAN+rVV10, with Bader's analysis of the density", "program": "our DFT code", "known_error": "In our tests on over 100 crystals, our DFT code's and VASP's mean charges of an element differed by 0.01 e in the median, and by about 0.3 e at most, in perchlorates, where our DFT code's match a calculation with all the electrons."}, "notes": ["Sites are numbered by element in the order of the structure's list, and are given only where an element's atoms differ by 0.05 e or more.", "A Bader charge is not an oxidation state: in a salt it's usually smaller, and in an alloy it also counts how the atoms share the space.", "Our own script averages the atoms' charges, and gives any maximum of the density on a bond between two like atoms of a non-metal or metalloid to those atoms.", "The remaining notes are on the crystal's structure and ground state.", "In a crystal of molecules, the gap in r²SCAN+rVV10 was typically 35 to 45% narrower than by G₀W₀ in our tests."], "structure": {"cell": {"a": 7.979, "b": 10.107, "c": 10.292, "alpha": 116.68, "beta": 90.22, "gamma": 107.57}, "sites": [["N", "2i", 0.2484, 0.323, 0.447], ["H", "2i", 0.0078, 0.7368, 0.9462], ["H", "2i", 0.0699, 0.4964, 0.8112], ["H", "2i", 0.0367, 0.7388, 0.4669], ["H", "2i", 0.0478, 0.3644, 0.3517], ["H", "2i", 0.0954, 0.0224, 0.6051], ["H", "2i", 0.1418, 0.2292, 0.2273], ["H", "2i", 0.196, 0.544, 0.0338], ["H", "2i", 0.2368, 0.2727, 0.8744], ["H", "2i", 0.2218, 0.6056, 0.5278], ["H", "2i", 0.2543, 0.1621, 0.5176], ["H", "2i", 0.2641, 0.4333, 0.3133], ["H", "2i", 0.2995, 0.9905, 0.1057], ["H", "2i", 0.3678, 0.9252, 0.4871], ["H", "2i", 0.4103, 0.1803, 0.4006], ["H", "2i", 0.4335, 0.3446, 0.6807], ["H", "2i", 0.467, 0.8076, 0.2178], ["H", "2i", 0.4676, 0.8177, 0.9776], ["H", "2i", 0.4755, 0.4304, 0.076], ["Fe", "2i", 0.12, 0.8085, 0.2352], ["C", "2i", 0.022, 0.8221, 0.0602], ["C", "2i", 0.0324, 0.0521, 0.7022], ["C", "2i", 0.0588, 0.5958, 0.2313], ["C", "2i", 0.1074, 0.1827, 0.845], ["C", "2i", 0.1151, 0.7206, 0.379], ["C", "2i", 0.1445, 0.0334, 0.2922], ["C", "2i", 0.1767, 0.9553, 0.1445], ["C", "2i", 0.1719, 0.3389, 0.3291], ["C", "2i", 0.1997, 0.6172, 0.1498], ["C", "2i", 0.2733, 0.1752, 0.4185], ["C", "2i", 0.2848, 0.5936, 0.613], ["C", "2i", 0.2908, 0.8196, 0.3891], ["C", "2i", 0.3109, 0.4511, 0.5833], ["C", "2i", 0.3412, 0.7202, 0.7534], ["C", "2i", 0.3432, 0.7562, 0.2472], ["C", "2i", 0.4004, 0.447, 0.6994], ["C", "2i", 0.425, 0.7162, 0.8694], ["C", "2i", 0.4542, 0.5766, 0.8381], ["Cl", "2i", 0.3026, 0.8926, 0.7847]], "relaxed_in": "r²SCAN+rVV10", "starting_structure": "a measured one from the Crystallography Open Database"}, "values": {"mean_charges_e": {"N": -1.25, "H": 0.06, "Fe": 0.83, "C": -0.02, "Cl": -0.28}, "charges_of_unlike_sites_e": {"H1": 0.08, "H2": 0.08, "H3": 0.09, "H4": 0.02, "H5": 0.06, "H6": 0.06, "H7": 0.08, "H8": 0.06, "H9": 0.08, "H10": 0.03, "H11": 0.04, "H12": 0.08, "H13": 0.06, "H14": 0.04, "H15": 0.05, "H16": 0.06, "H17": 0.07, "H18": 0.03, "C1": -0.14, "C2": -0.16, "C3": -0.15, "C4": -0.15, "C5": -0.16, "C6": -0.11, "C7": -0.15, "C8": 0.34, "C9": -0.15, "C10": 0.39, "C11": 0.0, "C12": -0.16, "C13": 0.48, "C14": 0.0, "C15": -0.16, "C16": -0.04, "C17": 0.0, "C18": -0.04}, "mean_basin_volumes_Å3": {"N": 10.7, "H": 6.3, "Fe": 10.2, "C": 10.2, "Cl": 29.4}}, "ground_state": {"method": "r²SCAN+rVV10", "program": "our DFT code", "energy_above_hull_meV_per_atom": 211, "magnetic_order": "none"}, "notes_on_the_results": {"notes": ["The remaining notes are on the crystal's structure and ground state.", "Its volume ends 7% smaller than in the measured structure from which it began. The calculation leaves out thermal and zero-point expansion."]}, "run_times": {"this_property": ["Our DFT code, r²SCAN+rVV10 single point with Bader charges (78 atoms, 64 k-points): 69 s on 16 vCPUs (Intel Xeon)."]}}